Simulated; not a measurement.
{"formula": "Sr2HfPd3Sb4", "space_group": "P-4m2", "property": "Mössbauer parameters", "of": {"nucleus": "121Sb"}, "method": {"name": "r²SCAN", "program": "dft", "known_error": "In our tests its isomer shifts missed 16 measured ones by 0.5 mm/s on average, and its quadrupole couplings missed 83 measured ones of various elements, three of them Sb's, by 10% in the median."}, "notes": ["The parameters are for atoms at rest. Velocities are for the γ ray of 37.13 keV. The coupling is eQVzz, for the ground level's tabulated quadrupole moment Q of −543 mb (Stone, IAEA, INDC(NDS)-0833, 2021). A site's number counts its element's sites in the structure's order.", "The isomer shift is against InSb, from the density at the nucleus by a straight line that is fitted to the measured shifts of 16 sites. In our tests that line put InSb itself at +0.47 mm/s, and not at zero. How well it ranks similar crystals hasn't been tested.", "Spin–orbit coupling is left out, which can move the gradients at and beside Hf and Sb. In our tests it moved some heavy elements' by next to nothing, and Bi's in Bi₂Se₃ by over half.", "Where the asymmetry is near 1, the signs and Vzz's axis say little."], "values": {"sites": {"Sb1": {"isomer_shift_mm_per_s": -0.64, "quadrupole_coupling_mm_per_s": 9.63, "Vzz_1e21_V_per_m2": -22.0, "asymmetry": 0, "Vzz_axis": "along c"}, "Sb2": {"isomer_shift_mm_per_s": -0.96, "quadrupole_coupling_mm_per_s": 10.7, "Vzz_1e21_V_per_m2": -24.4, "asymmetry": 0, "Vzz_axis": "along c"}, "Sb3": {"isomer_shift_mm_per_s": 1.9, "quadrupole_coupling_mm_per_s": -6.42, "Vzz_1e21_V_per_m2": 14.6, "asymmetry": 0.84, "Vzz_axis": "at right angles to c"}}, "mean_isomer_shift_mm_per_s": 0.55}, "structure": {"cell": {"a": 4.573, "c": 11.676}, "sites": [["Sr", "2g", 0, 0.5, 0.2657], ["Hf", "1a", 0, 0, 0], ["Pd", "1b", 0.5, 0.5, 0], ["Pd", "2g", 0, 0.5, 0.628], ["Sb", "1c", 0.5, 0.5, 0.5], ["Sb", "1d", 0, 0, 0.5], ["Sb", "2g", 0, 0.5, 0.8584]], "relaxed_in": "r²SCAN", "starting_structure": "a calculated one from the Alexandria database"}, "ground_state": {"method": "r²SCAN", "program": "dft", "energy_above_hull_meV_per_atom": 68, "magnetic_order": "none"}, "notes_on_the_results": {"notes": ["By Löwdin's projections, Sb1's valence shell holds 1.61 s and 3.41 p electrons, of which the p orbital along the axis of Vzz holds 1.31 electrons, and the two across it 1.05 each on average; Sb2's valence shell holds 1.62 s and 3.38 p electrons, of which the p orbital along the axis of Vzz holds 1.31 electrons, and the two across it 1.03 each on average; Sb3's valence shell holds 1.47 s and 3.78 p electrons, of which the p orbital along the axis of Vzz holds 1.21 electrons, and the two across it 1.28 each on average. These counts move charge from anions to cations, so they compare only between sites with like neighbours, and to about 0.03 electron. In our tests such counts followed large changes of a gradient, but not always those of about 10%. In a few test crystals an s electron was worth about −19 mm/s of shift, and a p electron +1."]}, "run_times": {"this_property": ["r²SCAN single point with electric field gradients, 2 runs (10 atoms): 24 s (768 k-points) and 37 s (1,620 k-points) on 16 vCPUs (AMD EPYC).", "r²SCAN single point (10 atoms, 384 k-points): 55 s on 4 vCPUs (AMD EPYC).", "Together these used 20 vCPU-minutes."]}}